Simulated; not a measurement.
{"formula": "NbCrAl", "space_group": "Amm2", "property": "magnetic ground state among collinear orders", "method": {"name": "r²SCAN", "program": "dft", "known_error": "On metals of V to Ni other than oxides and halides in our tests, it told rightly whether a magnet has a net moment or is an antiferromagnet in 82 of 96, made strong magnets' net moments 14% too large on average, and gave moments to 13 of 22 that have no magnetic order. Its competing phases and elements may have used any of our builds. Put on one zero, their energies agreed within 0.13 meV per atom in nine of ten, but about one magnetic run in fifty ended in another state."}, "notes": ["The moments are spins alone, and a site's is that within a sphere whose radius is about 0.4 of its atom's shortest bond.", "A label such as Nb1 counts that element's sites, in the structure's order.", "r²SCAN puts the magnetic metals Cr, Fe and Co too low in energy beside many of their compounds, so one that has been made can seem unstable, most of all where that element is among its competing phases.", "Plain r²SCAN's moments in the antiferromagnetic metals that we tested were about right where the measured ones are large, but 1 to 2 μB too high where those are about 2 μB or less. Plain r²SCAN also gives moments, small or large, to many metals that have no magnetic order.", "r²SCAN's large moments on Cr made several metals' volumes over 5% too large in our tests."], "caution": "Some of these results are doubtful; see the notes after them.", "values": {"magnetic_order": "antiferromagnetic", "kind_of_order_is_decided_in_this_method": true, "net_moment_μB_per_formula_unit": 0.0, "site_moments_μB": {"Nb1": [0.21, -0.21], "Cr1": [1.94, -1.94], "Cr2": [2.7, -2.7], "Cr3": [1.64, -1.64, 1.49, -1.49]}, "list_of_orders": [{"order": "spins opposed in 3/4 of the Cr1–Cr3 pairs at 2.37 Å, 3/4 at 2.63 Å, 1/4 of the Cr2–Cr3 pairs at 4.41 Å, none of the Cr1–Cr1 pairs at 5.00 Å, half of the Cr2–Cr2 pairs at 5.00 Å, none of the Cr1–Cr1 pairs at 5.05 Å and all of the Cr2–Cr2 pairs at 5.05 Å (0.3 to 2.7 μB on Cr)", "energy_meV_per_magnetic_atom": -5.8}, {"order": "the ground state's order (spins opposed in half of the Cr1–Cr3 pairs at 2.37 Å, all at 2.63 Å, none of the Cr2–Cr3 pairs at 4.41 Å, half of the Cr1–Cr1 pairs at 5.00 Å, half of the Cr2–Cr2 pairs at 5.00 Å, all of the Cr1–Cr1 pairs at 5.05 Å and all of the Cr2–Cr2 pairs at 5.05 Å)", "energy_meV_per_magnetic_atom": -0.1}, {"order": "spins opposed in all of the Cr1–Cr3 pairs at 2.37 Å, all at 2.63 Å, none of the Cr2–Cr3 pairs at 4.41 Å, none of the Cr1–Cr1 pairs at 5.00 Å, none of the Cr2–Cr2 pairs at 5.00 Å, none of the Cr1–Cr1 pairs at 5.05 Å and none of the Cr2–Cr2 pairs at 5.05 Å", "energy_meV_per_magnetic_atom": 0}]}, "structure": {"cell": {"a": 8.344, "b": 5.044, "c": 8.675}, "sites": [["Nb", "4c", 0.1847, 0, 0], ["Nb", "4c", 0.3037, 0, 0.3326], ["Cr", "2a", 0, 0, 0.5025], ["Cr", "2b", 0.5, 0, 0.8346], ["Cr", "4d", 0, 0.2304, 0.2556], ["Al", "4c", 0.2441, 0, 0.6718], ["Al", "4e", 0.5, 0.2442, 0.08]], "relaxed_in": "r²SCAN", "starting_structure": "a calculated one from the Materials Project"}, "ground_state": {"method": "r²SCAN", "program": "dft", "energy_above_hull_meV_per_atom": 110}, "notes_on_the_results": {"notes": ["By their coarse meshes of k-points, the list's energies can be several meV off.", "Spins are opposed in all of the Cr3–Cr3 pairs at 2.32 Å and in half of the Cr1–Cr3 pairs at 2.44 Å.", "This is the lowest state found from 21 collinear starts. The list's distances and energies, per Cr, are from rougher runs with fewer k-points, on the structure relaxed from parallel spins. With the two compared states relaxed and with the full k-points, this state lies 15.0 meV per Cr below the state that parallel spins led to. The order that is lowest in the list ends 2.7 meV per Cr above this one. Some spins of a parallel start turned over by themselves, so there is no relaxed parallel state to compare with. The list leaves out further states, from +5.5 up.", "In its magnetic order, a distortion strains the crystal by up to 0.4% and shifts atoms by up to 0.03 Å, which is averaged out in the structure that is given."]}}